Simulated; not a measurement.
{"formula": "KLiInF5", "space_group": "C2/c", "property": "spin–orbit splittings at the band edges", "method": {"name": "r²SCAN with spin–orbit coupling", "program": "dft", "known_error": "In our tests on 11 semiconductors with no atom heavier than tellurium, r²SCAN's split-off energies were typically 5% under the measured ones (in Carrier and Wei, arXiv:cond-mat/0403409), while its gaps are usually too narrow, and its spin splittings have had only one test against measurement (Sakano et al., arXiv:1205.3005)."}, "notes": ["The bands, and so the gap, were made self-consistent with spin–orbit coupling, with no atom moved.", "The crystal has an inversion, which with time reversal keeps every level twofold, so no band's spins are split.", "Coordinates of k are in the reciprocal axes of the conventional cell.", "The remaining notes are on the crystal's structure and ground state.", "The gap of a halide in r²SCAN is typically 25 to 35% too narrow, by our tests."], "structure": {"cell": {"a": 7.118, "b": 9.656, "c": 7.87, "beta": 113.64}, "sites": [["K", "4e", 0, 0.34, 0.25], ["Li", "4e", 0, 0.6888, 0.25], ["In", "4a", 0, 0, 0], ["F", "4e", 0, 0.073, 0.25], ["F", "8f", 0.096, 0.196, 0.6084], ["F", "8f", 0.1991, 0.4343, 0.9104]], "relaxed_in": "r²SCAN", "starting_structure": "a calculated one from the Alexandria database"}, "values": {"r²SCAN_gap_without_the_coupling_eV": 6.08, "r²SCAN_gap_with_the_coupling_eV": 6.08, "valence_top_at": "near k = (0.33, 0, −0.5)", "conduction_bottom_at": "Γ", "valence_spin_splitting_meV": 0, "valence_spin_splitting_coefficient_α_eV_Å": 0, "conduction_spin_splitting_meV": 0, "conduction_spin_splitting_coefficient_α_eV_Å": 0}, "ground_state": {"method": "r²SCAN", "program": "dft", "energy_above_hull_meV_per_atom": 13, "magnetic_order": "none"}, "notes_on_the_results": {"notes": ["Without the coupling, neither edge is a threefold level that lies clear of the other bands, so no split-off energy is given."]}, "run_times": {"this_property": ["r²SCAN+SOC single point with band energies (16 atoms, 45 k-points, with a search for the band edges over many further k-points): 17 s on 16 vCPUs (AMD EPYC)."]}}